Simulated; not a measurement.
{"property": "binding energies and charge levels of a defect pair", "host": "α-quartz SiO₂", "formula": "SiO2", "space_group": "P3_221", "defect": "Mg on a site of Si next to N on a site of O", "symbol": "Mg_Si–N_O", "method": "The defects' values and the gaps are calculated by DFT, and not measured. The main ones are the hybrid HSE06's, with PBE0's and r²SCAN's beside them where those were obtained. The program is the DFT code, a plane-wave PAW code, at 420 eV, with one mean-value k-point in each supercell. In every functional the cell is held at r²SCAN's lattice, and the host's sites and the distances between them are r²SCAN's. At each charge r²SCAN relaxed many starts in the small cell (sites, bonds made or broken, spins and random moves), and the best of those in the main cell. HSE06 then relaxed the best few at the charges that might be stable, with further starts where a carrier might settle on one atom. PBE0, whose gap is wider, relaxed HSE06's lowest states again. Charged cells have Kumagai and Oba's correction (Phys. Rev. B 89, 195205), by our own code, with the static permittivity. Band edges are the perfect crystal's in the same functional, a hybrid's from a coarse mesh plus r²SCAN's change to a fine one, and they aren't shifted to the measured gap. As a check of the size, r²SCAN's lowest structures were relaxed again in the large cell. There is no spin–orbit coupling, dispersion term or vibrational energy. Each run's spin is collinear and fixed. Open shells with no net spin were tried only on dangling bonds in a covalent crystal, or where some moments had turned over by themselves. Holes on separate anions were mostly tried only with parallel spins, so their net spin is undecided.", "known_error": "Against 60 measured levels of pairs, most of them in Si and none a deep one in an oxide, this method's HSE06 missed by 0.09 eV on average and by at most 0.42, so close levels or spins may be in the wrong order, and 14 of the 60 came out metastable or at or beyond a band's edge. Against 18 measured binding energies HSE06 missed by 0.21 eV on average and by at most 0.74, nearly always binding too strongly. Other functionals' values weren't checked against measurements. Levels in wide-gap oxides and nitrides are probably less sure, since they move with the share of exact exchange. The large cell moved about 95% of r²SCAN's levels and bindings by 0.09 eV or less, though it tends to move a layered host's further. Searching 61 defects again, with three times the random moves, found a lower state in HSE06 for 5 of them, by 0.2 to 0.5 eV, and at 7 of 183 stable charges.", "definitions": "The two parts are nearest neighbours of their kinds of site, and an interstitial lies beside its partner or on an atom beside it. A binding energy is the separate parts' energy less the pair's, so it's positive where they attract. At a fixed charge the parts share it in the cheapest way that their counted states allow, which may leave a hole (h⁺) or an electron (e⁻) to the crystal. At a given Fermi level each has its own stable charge, and electrons come and go at that level. A neutral defect is the lowest of its neutral state and its charged ones with their carriers given to the crystal, at the band's edge or self-trapped. Each charge has the lowest sites, shape and spin that were found for it, so a level may join states on unlike sites. Levels are thermodynamic. Stable charges, structures and unlabelled values are HSE06's. A level at or just beyond an edge is of a localised state, and may lie inside the real gap, above all where HSE06's is too narrow. Another functional's values are for the same charges, from its own valence band, and may lie outside its own gap. They're left out where no such state was obtained in it, or its lowest isn't counted. A state isn't counted if a carrier has over 30% of its weight spread on the far half of the atoms, so shallow, hydrogen-like levels are missing, and such a donor or acceptor shows as charged across the gap. Nor is one in which the host breaks down at an extreme charge, by joining its anions with more holes than the parts bring or by further atoms leaving their sites, though most that have a milder charge's shape do count, as do most pairs with v_O at +2. Such states weren't searched in full. A state's energy is its cell's less the perfect cell's, with its electrons exchanged at the valence band's top and no reservoir for its atoms. Its nearest atoms are in Å from its middle. An atom's moment is the spin in its share of the cell, which can be a neighbour's dangling bond's. A small v is a vacancy.", "notes_with_values_in_HSE06_unless_they_name_another_method": ["Some of these results are doubtful; see the notes after them."], "band_gap_eV": {"HSE06": 7.78, "PBE0": 8.55, "r2SCAN": 6.6}, "binding_energies": {"at_fixed_charge": [{"reaction": "Mg_Si(+1) + N_O(+1) → Mg_Si–N_O(+2)", "binding_eV": {"HSE06": 4.66, "r2SCAN": 4.23, "r2SCAN_in_the_large_cell": 4.28}}, {"reaction": "Mg_Si(0) + N_O(+1) → Mg_Si–N_O(+1)", "binding_eV": {"HSE06": 3.86, "PBE0": 3.86, "r2SCAN": 3.39, "r2SCAN_in_the_large_cell": 3.55}}, {"reaction": "Mg_Si(0) + N_O(0) → Mg_Si–N_O(0)", "binding_eV": {"HSE06": 2.82, "PBE0": 2.81, "r2SCAN": 2.37, "r2SCAN_in_the_large_cell": 2.44}}, {"reaction": "Mg_Si(-1) + N_O(0) → Mg_Si–N_O(-1)", "binding_eV": {"HSE06": 1.46, "PBE0": 1.47, "r2SCAN": 1.1, "r2SCAN_in_the_large_cell": 1.1}}, {"reaction": "Mg_Si(-2) + N_O(0) → Mg_Si–N_O(-2)", "binding_eV": {"HSE06": -0.24, "PBE0": -0.24, "r2SCAN": -0.27, "r2SCAN_in_the_large_cell": -0.3}}, {"reaction": "Mg_Si(-2) + N_O(-1) → Mg_Si–N_O(-3)", "binding_eV": {"HSE06": -2.06, "PBE0": -2.06, "r2SCAN": -2.05, "r2SCAN_in_the_large_cell": -2.01}}], "by_fermi_level_in_HSE06": [{"fermi_level": "the valence band's top", "reaction": "Mg_Si(+1) + N_O(+1) → Mg_Si–N_O(+2)", "doubt": "Undecided, since in HSE06 it would move by -1.6 eV with the rearranged states that aren't counted.", "binding_eV": {"HSE06": 4.66}}, {"fermi_level": "mid-gap", "reaction": "Mg_Si(-2) + N_O(-1) → Mg_Si–N_O(-1) + 2 e⁻", "binding_eV": {"HSE06": 0.44}}, {"fermi_level": "the conduction band's bottom", "reaction": "Mg_Si(-2) + N_O(-1) → Mg_Si–N_O(-3)", "binding_eV": {"HSE06": -2.06}}], "between_neutral_defects_in_HSE06": {"binding_eV": {"HSE06": 2.82}, "with_their_carriers_in_the_crystal": []}}, "stable_charges_in_HSE06": [2, 1, 0, -1, -2, -3], "charge_transition_levels": [{"transition": "(+2/+1)", "above_valence_band_eV": {"HSE06": 1.97, "PBE0": 2.36, "r2SCAN": 1.0, "r2SCAN_in_the_large_cell": 0.87}, "below_conduction_band_in_HSE06_eV": 5.82}, {"transition": "(+1/0)", "above_valence_band_eV": {"HSE06": 2.36, "PBE0": 2.76, "r2SCAN": 1.54, "r2SCAN_in_the_large_cell": 1.63}, "below_conduction_band_in_HSE06_eV": 5.42}, {"transition": "(0/-1)", "above_valence_band_eV": {"HSE06": 3.5, "PBE0": 3.88, "r2SCAN": 2.46, "r2SCAN_in_the_large_cell": 2.53}, "below_conduction_band_in_HSE06_eV": 4.29}, {"transition": "(-1/-2)", "above_valence_band_eV": {"HSE06": 4.72, "PBE0": 5.12, "r2SCAN": 3.82, "r2SCAN_in_the_large_cell": 3.84}, "below_conduction_band_in_HSE06_eV": 3.06}, {"transition": "(-2/-3)", "above_valence_band_eV": {"HSE06": 5.56, "PBE0": 5.96, "r2SCAN": 4.68, "r2SCAN_in_the_large_cell": 4.62}, "below_conduction_band_in_HSE06_eV": 2.22}], "parts_alone": {"Mg_Si": {"stable_charges_in_HSE06": [1, 0, -1, -2], "charge_transition_levels": [{"transition": "(+1/0)", "above_valence_band_eV": {"HSE06": 1.17, "r2SCAN": 0.16, "r2SCAN_in_the_large_cell": 0.15}, "below_conduction_band_in_HSE06_eV": 6.62}, {"transition": "(0/-1)", "above_valence_band_eV": {"HSE06": 2.14, "PBE0": 2.54, "r2SCAN": 1.19, "r2SCAN_in_the_large_cell": 1.19}, "below_conduction_band_in_HSE06_eV": 5.65}, {"transition": "(-1/-2)", "above_valence_band_eV": {"HSE06": 3.03, "PBE0": 3.41, "r2SCAN": 2.46, "r2SCAN_in_the_large_cell": 2.44}, "below_conduction_band_in_HSE06_eV": 4.76}]}, "N_O": {"stable_charges_in_HSE06": [1, 0, -1], "charge_transition_levels": [{"transition": "(+1/0)", "above_valence_band_eV": {"HSE06": 1.32, "PBE0": 1.71, "r2SCAN": 0.52, "r2SCAN_in_the_large_cell": 0.52}, "below_conduction_band_in_HSE06_eV": 6.47}, {"transition": "(0/-1)", "above_valence_band_eV": {"HSE06": 3.74, "PBE0": 4.14, "r2SCAN": 2.9, "r2SCAN_in_the_large_cell": 2.91}, "below_conduction_band_in_HSE06_eV": 4.04}]}}, "states": [{"method": "HSE06", "charge": 2, "stable_for_fermi_levels_eV": [0.0, 1.97], "net_spin_μB": 1, "structure": "One Mg lies between the sites, with 4 O at 1.82 to 2.14 Å. One N lies between the sites, with 2 O at 1.30 to 1.47 Å. A 2-fold site of O is empty, 3.32 Å from the Mg and 1.59 Å from the N. A 4-fold site of Si is empty, 2.08 Å from the Mg and 1.06 Å from the N. The two empty sites are 1.62 Å apart. Those two atoms are 2.88 Å apart. Its largest moments, in μB, are 0.76 on N and 0.14 on O.", "energy_eV": {"HSE06": -1100.869}, "of_which_Kumagai_Oba_correction_eV": 1.322, "nearest_atoms": ["Mg 1.03 1.67 0.46", "N -1.01 -0.31 -0.02", "O -1.12 -0.48 1.27", "O -0.77 1.12 -0.24", "O 1.70 0.04 0.90", "O 1.29 3.51 1.39", "Si 1.31 -2.70 -1.62", "O 2.45 2.84 -0.63"], "next_state_found": {"method": "HSE06", "higher_by_eV": {"HSE06": 0.5}, "net_spin_μB": 1, "structure": "One Mg lies between the sites, with 4 O at 1.87 to 2.15 Å. One N lies between the sites, with 2 O at 1.30 to 1.37 Å and 1 Si at 2.10 Å. A 4-fold site of Si is empty, 2.38 Å from the Mg and 1.00 Å from the N. A 2-fold site of O is empty, 3.04 Å from the Mg and 1.21 Å from the N. The two empty sites are 1.62 Å apart. Those two atoms are 3.15 Å apart. Its largest moments, in μB, are 0.65 on N and 0.21 on O."}}, {"method": "HSE06", "charge": 1, "stable_for_fermi_levels_eV": [1.97, 2.36], "net_spin_μB": 2, "structure": "One Mg lies between the sites, with 4 O at 1.84 to 2.19 Å. One N lies 0.90 Å from a 2-fold site of O, with 1 O at 1.24 Å and 1 Si at 1.94 Å. A 4-fold site of Si is empty, 2.11 Å from the Mg and 1.45 Å from the N. Those two atoms are 3.49 Å apart. Its largest moments, in μB, are 1.36 on N and 0.48 on O.", "energy_eV": {"HSE06": -1098.902}, "of_which_Kumagai_Oba_correction_eV": 0.34, "nearest_atoms": ["Mg 0.87 1.64 0.13", "N -0.68 -1.46 -0.31", "O -1.10 -1.28 0.85", "O -0.87 1.41 -0.43", "O 1.57 0.05 0.73", "Si 0.65 -2.41 -1.33", "O 2.40 2.85 -0.80", "O 1.16 3.52 1.20", "O 1.43 -1.47 -2.34"], "next_state_found": {"method": "HSE06", "higher_by_eV": {"HSE06": 0.04}, "net_spin_μB": 2, "structure": "One N lies 0.92 Å from a 2-fold site of O, with 1 O at 1.24 Å and 1 Si at 1.92 Å. One Mg lies between the sites, with 4 O at 1.83 to 2.22 Å. A 4-fold site of Si is empty, 1.47 Å from the N and 1.96 Å from the Mg. Those two atoms are 3.24 Å apart. Its largest moments, in μB, are 1.34 on N and 0.49 on O."}}, {"method": "HSE06", "charge": 0, "stable_for_fermi_levels_eV": [2.36, 3.5], "net_spin_μB": 1, "structure": "One Mg lies between the sites, with 3 O at 1.84 to 2.30 Å and 1 N at 2.10 Å. One N lies between the sites, with 1 O at 1.34 Å, 1 Si at 1.79 Å and 1 Mg at 2.10 Å. A 2-fold site of O is empty, 1.72 Å from the Mg and 1.08 Å from the N. A 4-fold site of Si is empty, 1.26 Å from the Mg and 1.27 Å from the N. The two empty sites are 1.61 Å apart. Those two atoms are 2.10 Å apart. Its largest moments, in μB, are 0.71 on N and 0.21 on O.", "energy_eV": {"HSE06": -1096.541}, "of_which_Kumagai_Oba_correction_eV": 0, "nearest_atoms": ["Mg 0.31 0.21 1.10", "N -0.08 -0.21 -0.92", "O -0.04 -1.47 -1.37", "Si -1.15 0.98 -1.72", "O -0.88 -1.07 1.67", "O -1.71 1.92 -0.53", "O 2.05 -0.36 0.90", "O -2.79 4.42 -0.79"], "next_state_found": {"method": "HSE06", "higher_by_eV": {"HSE06": 0.03}, "net_spin_μB": 1, "structure": "One Mg lies between the sites, with 3 O at 1.81 to 2.16 Å and 1 N at 2.06 Å. One N lies 0.56 Å from a 2-fold site of O, with 1 O at 1.33 Å, 1 Si at 1.77 Å and 1 Mg at 2.06 Å. A 4-fold site of Si is empty, 1.42 Å from the Mg and 1.42 Å from the N. Those two atoms are 2.06 Å apart. Its largest moments, in μB, are 0.69 on N and 0.23 on O."}}, {"method": "HSE06", "charge": -1, "stable_for_fermi_levels_eV": [3.5, 4.72], "net_spin_μB": 2, "structure": "One N lies on a 2-fold site of O, with 1 Si at 1.76 Å and 1 Mg at 2.12 Å. One Mg lies 0.50 Å from a 4-fold site of Si, with 3 O at 1.84 to 1.86 Å and 1 N at 2.12 Å. Those two atoms are 2.12 Å apart. Its largest moments, in μB, are 1.81 on N.", "energy_eV": {"HSE06": -1093.045}, "of_which_Kumagai_Oba_correction_eV": 0.353, "nearest_atoms": ["N -0.67 -0.37 0.74", "Mg 0.67 0.37 -0.74", "Si -2.27 -0.13 1.40", "O 2.26 0.59 0.15", "O -0.41 1.86 -1.02", "O 0.33 -1.02 -1.93"], "next_state_found": {"method": "HSE06", "higher_by_eV": {"HSE06": 0.12}, "net_spin_μB": 2, "structure": "One Mg lies 0.31 Å from a 4-fold site of Si, with 3 O at 1.85 to 1.87 Å and 1 N at 2.07 Å. One N lies on a 2-fold site of O, with 1 Si at 1.75 Å and 1 Mg at 2.07 Å. Those two atoms are 2.07 Å apart. Its largest moments, in μB, are 1.81 on N."}}, {"method": "HSE06", "charge": -2, "stable_for_fermi_levels_eV": [4.72, 5.56], "net_spin_μB": 1, "structure": "One Mg lies on a 4-fold site of Si, with 3 O at 1.89 to 1.90 Å and 1 N at 2.01 Å. One N lies 0.40 Å from a 2-fold site of O, with 1 Si at 1.66 Å and 1 Mg at 2.01 Å. Those two atoms are 2.01 Å apart. Its largest moments, in μB, are 0.89 on N.", "energy_eV": {"HSE06": -1088.321}, "of_which_Kumagai_Oba_correction_eV": 1.416, "nearest_atoms": ["Mg 0.11 0.64 0.77", "N -0.11 -0.64 -0.77", "Si 0.98 -1.84 -1.11", "O -0.59 2.28 0.17", "O 1.90 0.87 1.33", "O -0.91 -0.14 2.17"], "next_state_found": {"method": "HSE06", "higher_by_eV": {"HSE06": 0.04}, "net_spin_μB": 1, "structure": "One Mg lies on a 4-fold site of Si, with 3 O at 1.88 to 1.90 Å and 1 N at 2.00 Å. One N lies 0.56 Å from a 2-fold site of O, with 1 Si at 1.66 Å and 1 Mg at 2.00 Å. Those two atoms are 2.00 Å apart. Its largest moments, in μB, are 0.89 on N."}}, {"method": "HSE06", "charge": -3, "stable_for_fermi_levels_eV": [5.56, 7.78], "net_spin_μB": 0, "structure": "One Si lies between the sites, with 3 O at 1.63 to 1.64 Å and 1 N at 1.67 Å. One N lies 0.53 Å from a 2-fold site of O, with 2 Si at 1.64 to 1.67 Å and 1 Mg at 2.04 Å. One Mg lies on a 4-fold site of Si, with 3 O at 1.87 to 1.90 Å and 1 N at 2.04 Å. A 4-fold site of Si is empty, 1.43 Å from the Si, 3.10 Å from the N and 4.42 Å from the Mg.", "energy_eV": {"HSE06": -1082.761}, "of_which_Kumagai_Oba_correction_eV": 3.023, "nearest_atoms": ["Si 0.05 -0.48 0.69", "N -0.92 0.37 -0.37", "Mg -0.01 1.25 -1.96", "O -0.25 0.03 2.21", "O 1.61 -0.31 0.24", "O -0.23 -2.09 0.75", "Si -2.48 0.79 -0.07", "O 1.90 -1.56 2.99", "O -0.95 2.81 -2.39", "O -0.09 0.01 -3.38", "O 1.78 1.71 -1.50"]}], "search": {"charges_tried": [-5, -4, -3, -2, -1, 0, 1, 2, 3], "r2SCAN_relaxations_in_the_small_cell": 536, "r2SCAN_relaxations_in_the_main_cell": 70, "HSE06_relaxations": 39}, "host_crystal": {"lattice": "relaxed in r²SCAN", "primitive_cell_Å": ["4.9208 0.0000 0.0000", "-2.4604 4.2615 0.0000", "0.0000 0.0000 5.4165"], "atoms_Å": ["Si 2.3079 0.0000 3.6110", "Si -1.1539 1.9987 1.8055", "Si 1.3064 2.2628 0.0000", "O -1.0889 3.1153 2.9720", "O 0.3069 1.7608 1.1665", "O 0.7820 3.6469 4.7775", "O 3.2424 0.6146 2.4444", "O 1.3715 1.1462 4.2499", "O 2.7673 2.5007 0.6389"], "static_permittivity_in_r2SCAN_xx_yy_zz": [4.4, 4.4, 4.6], "supercells": {"small": {"atoms": 72, "nearest_image_Å": 10.1}, "main": {"atoms": 144, "nearest_image_Å": 13, "matrix": [[-2, 1, 0], [-2, -3, 0], [2, 1, 2]], "k_point": [0.23, -0.23, -0.25]}, "large": {"atoms": 288, "nearest_image_Å": 16.9}}}, "notes_on_the_results": {"notes_with_values_in_HSE06_unless_they_name_another_method": ["Mg_Si–N_O(-3) has a charge correction of 3.0 eV, so its energy is less sure.", "Mg_Si–N_O(-3) fits a point charge poorly, so its correction may be off by 0.2 eV, by a rough estimate.", "In r²SCAN, at some Fermi levels, the atoms of Mg_Si–N_O are lower as another defect of charge +3, which isn't counted. There: One Si lies between the sites, with 4 O at 1.57 to 1.77 Å. One Mg lies between the sites, with 5 O at 1.89 to 2.39 Å. One N lies 0.79 Å from a 4-fold site of Si, with 2 O at 1.26 to 1.28 Å. A 2-fold site of O is empty, 3.02 Å from the Si, 2.24 Å from the Mg and 1.76 Å from the N. A 4-fold site of Si is empty, 1.41 Å from the Si, 2.28 Å from the Mg and 3.30 Å from the N. The two empty sites are 1.62 Å apart.", "No state of Mg_Si–N_O(+3) was found, as each relaxation that ended had changed it into other defects or distorted the whole cell.", "Mg_Si(+1) has more of the host's atoms off their sites than at -2, so its further carriers may be held by the rearranged host as much as by the defect.", "Mg_Si(+1) wasn't searched in full, and its shape wasn't carried to further charges or to pairs, so a pair's binding against it may be too weak.", "Mg_Si(0) has more of the host's atoms off their sites than at -2, so its further carriers may be held by the rearranged host as much as by the defect.", "Mg_Si(+2) has a state in which atoms of the host have joined or left their sites to take the further holes, which isn't counted. It would lie under the less positive charges for a Fermi level below 1.37 eV."]}, "run_times": ["search of many r²SCAN relaxations, four at a time, in the small cell, 12 runs (72 atoms): 421 to 1,667 s each on 16 vCPUs (AMD EPYC, Intel Xeon).", "r²SCAN relaxation, in the main cell, 71 runs: 29 to 399 s each on 8 vCPUs (AMD EPYC).", "HSE06 band edges, in the primitive cell (9 atoms): 14 s on 32 vCPUs (AMD EPYC).", "r²SCAN band edges, in the primitive cell, 2 runs (9 atoms): 5 to 16 s each on 32 vCPUs (AMD EPYC).", "HSE06 relaxation, in the main cell, 40 runs: 5 to 25 s each on one H100.", "r²SCAN relaxation, in the large cell: 27 s on 32 vCPUs (AMD EPYC).", "r²SCAN relaxation, in the large cell, 6 runs: 5 to 10 s each on one H100.", "PBE0 relaxation, in the main cell, 7 runs: 5 to 8 s each on one H100.", "PBE0 band edges, in the primitive cell (9 atoms): 12 s on 32 vCPUs (AMD EPYC)."]}